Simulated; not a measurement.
{"formula": "Ta2NbSe6", "space_group": "C2/m", "property": "orbital make-up of the electronic states", "method": {"name": "r²SCAN+rVV10, with Löwdin's projections of the states", "program": "our DFT code", "known_error": "In our tests on 61 crystals, our DFT code and VASP agreed within 0.05 eV on a centre and 1 point on a share nine times in ten, but another choice of orbitals often changes a share by 10 to 60% of itself, and typically moves a centre by 0.1 eV, or by 0.3 for an early metal's d and 0.7 for a metal's p."}, "notes": ["Our DFT code projects the states on free atoms' orbitals, made orthogonal by Löwdin's method, and our own script averages over energy, so counts and shares are approximate.", "A shell's centre is the mean energy of the middle 80% of its filled states, over all its element's atoms, and its marks are the means around their 10% and 90% points. Its count includes its share of the bonds, so a formally empty shell has one too.", "Energies are from the Fermi level, and states are counted down to −17 eV. A shell may have gaps between its marks, so its centre is a mean and needn't be a level. Weight in a distant band can pull a mark far out, and the centre too.", "Densities of states are of both spins, and are converged to about 5%, except beside narrow peaks and in dips. Those at the Fermi level are averaged over about 0.1 eV, so beside a steep edge they take in its tail.", "The rest of the states lies in shells that aren't named, such as most elements' outer s, or in no orbital, as between the atoms. Most metals' empty p shells aren't projected on, so their neighbours' counts and shares take in part of that weight.", "These states are calculated without spin–orbit coupling, which would split Se 4p and Ta 5d."], "values": {"filled_shells": {"Ta 5d": {"electrons_per_atom": 3.8, "centre_eV": null, "lower_mark_eV": null, "upper_mark_eV": -0.7}, "Nb 4d": {"electrons_per_atom": 4.2, "centre_eV": -2.9, "lower_mark_eV": null, "upper_mark_eV": -0.3}, "Se 4p": {"electrons_per_atom": 4.3, "centre_eV": -3.39, "lower_mark_eV": -5.4, "upper_mark_eV": -1.4}}, "states_at_the_fermi_level_per_eV_per_atom": 0.41, "mean_states_per_eV_per_atom_in_ranges_from_the_fermi_level": {"−1.5 to 0 eV": 0.41, "−0.3 to 0 eV": 0.39, "0 to 0.3 eV": 0.42, "0 to 1.5 eV": 0.44}, "shares_at_the_fermi_level_percent": {"Ta 5d": 38, "Nb 4d": 31, "Se 4p": 28, "the rest": 4}, "states_at_the_fermi_level_per_eV_per_atom_of_its_element": {"Ta 5d": 0.7, "Nb 4d": 1.15, "Se 4p": 0.17}}, "structure": {"cell": {"a": 16.437, "b": 3.493, "c": 7.544, "beta": 109.61}, "sites": [["Ta", "4i", 0.3479, 0, 0.6934], ["Nb", "2a", 0, 0, 0], ["Se", "4i", 0.1689, 0, 0.0732], ["Se", "4i", 0.1722, 0, 0.5735], ["Se", "4i", 0.4937, 0, 0.2551]], "relaxed_in": "r²SCAN+rVV10", "starting_structure": "a calculated one from the Alexandria database"}, "ground_state": {"method": "r²SCAN+rVV10", "program": "our DFT code", "energy_above_hull_meV_per_atom": 23, "magnetic_order": "none"}, "notes_on_the_results": {"notes": ["Part of Ta 5d lies far down, among the s bands, which pull its lower mark down to −9.2 eV, and can pull its centre too, which comes out at −3.45 eV, so neither is given as a value.", "Part of Nb 4d lies far down, among the s bands, which pull its lower mark down to −8.1 eV, so that isn't given as a value.", "Within 1.5 eV of the Fermi level the density of states, per eV and atom and averaged over about 0.1 eV, is highest (0.79) at +1.25 eV. Within 1.5 eV of the Fermi level it is lowest (0.27) at +0.55 eV."]}, "run_times": {"this_property": ["Our DFT code, r²SCAN+rVV10 single point with density of states (9 atoms, 500 k-points, 3,610-point k-mesh for the density of states): 75 s on 16 vCPUs (AMD EPYC)."]}}